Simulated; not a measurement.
{"formula": "Sr(SCN)2", "space_group": "C2/c", "property": "elastic stiffness", "method": {"name": "r²SCAN, from the stresses under strains of about 1% with the atoms relaxed, at 0 K", "program": "dft", "known_error": "In our tests of r²SCAN on semiconductors and insulators without moments, the bulk modulus was typically 6% from the measured one (167 crystals), and the shear modulus 4%, mostly too high (57)."}, "notes": ["The constants are the independent ones, in Voigt's notation, with x along a and y in the plane of a and b.", "The first three moduli are a polycrystal's, as Hill's means of Reuss's and Voigt's bounds, and they give the sound speeds and the Debye temperature. The hydrostatic bulk modulus is a single crystal's, in the limit of zero pressure. The minimum conductivity is Cahill's estimate of what vibrations alone would carry in the same solid fully disordered, at high temperature, and isn't the crystal's.", "An elastically stable crystal can still have unstable vibrations.", "The remaining notes are on the crystal's structure and ground state.", "The gap in r²SCAN is typically 20 to 30% too narrow, by our tests."], "structure": {"cell": {"a": 10.011, "b": 6.614, "c": 8.126, "beta": 90.44}, "sites": [["Sr", "4e", 0, 0.095, 0.25], ["C", "8f", 0.1182, 0.3594, 0.8957], ["N", "8f", 0.0593, 0.2187, 0.9467], ["S", "8f", 0.2012, 0.4503, 0.3228]], "relaxed_in": "r²SCAN", "starting_structure": "a measured one from the Crystallography Open Database"}, "values": {"bulk_modulus_GPa": 27.0, "shear_modulus_GPa": 15.3, "young_modulus_GPa": 38.7, "poisson_ratio": 0.26, "elastically_stable": true, "elastic_constants_GPa": {"C11": 41.7, "C12": 25.5, "C13": 14.9, "C22": 49.4, "C23": 19.7, "C33": 50.8, "C44": 18.4, "C55": 12.8, "C66": 24.2, "C15": -7.9, "C25": -6.6, "C35": -6.4, "C46": -5.2}, "density_g_per_cm3": 2.52, "hydrostatic_bulk_modulus_GPa": 24.8, "bulk_modulus_bounds_GPa": [24.8, 29.1], "shear_modulus_bounds_GPa": [14.2, 16.5], "universal_anisotropy_index": 1.0, "bulk_over_shear_modulus": 1.76, "young_moduli_along_x_y_z_GPa": [26.6, 31.3, 41.3], "linear_compressibilities_along_x_y_z_per_TPa": [18.2, 8.29, 14.0], "longitudinal_sound_speed_km_per_s": 4.34, "transverse_sound_speed_km_per_s": 2.47, "mean_sound_speed_km_per_s": 2.75, "debye_temperature_K": 305, "minimum_lattice_thermal_conductivity_W_per_m_K": 0.72}, "ground_state": {"method": "r²SCAN", "program": "dft", "energy_above_hull_meV_per_atom": 144, "magnetic_order": "none"}, "run_times": {"this_property": ["r²SCAN relaxation in a fixed cell for the elastic constants, 9 runs (14 atoms, 72 k-points): from 18 s (4 steps) to 60 s (8 steps) on 16 vCPUs, summing to 5.5 min."]}}